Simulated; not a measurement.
{"formula": "WSeS", "space_group": "P-3m1", "property": "point defect", "of": {"defect": "V on W's site"}, "method": {"name": "HSE06 supercell at one k-point, with the atoms held where r²SCAN+rVV10 left them after a search in PBEsol, and corrected for its size", "program": "VASP 6.6.1, with our DFT code for the band gap and the permittivities, and pydefect 0.10.1 for the correction", "known_error": "Twelve levels of V to Ni in five semiconductors, none an oxide or halide, lay 0.2 eV too near the valence band on average and up to 0.75."}, "notes": ["Charges from +1 to −1 were calculated, in a supercell of 54 atoms whose images lie 9.7 Å apart. There, at one mean-value k-point, away from Γ, VASP relaxed twelve defect structures with PBEsol, and then, with r²SCAN+rVV10, the best at each charge that the defect held. A relaxation stops, often at its first step in the second functional, once it is predicted to gain under 4 meV more in the first or 8 meV in the second, and that gain is counted. One that runs out of steps may have up to 50 meV left. The size correction (after Kumagai and Oba) uses a static permittivity of 5.9 to 14.1 by axis.", "Where V has a partly filled d or f shell, its levels are less sure, since its structures and spins are r²SCAN's, and a hybrid too can misplace such a shell.", "Only the nearest neighbours are listed, so longer bonds may be left out."], "caution": "The crystal's structure or ground state is in some doubt; see the notes after the results.", "structure": {"cell": {"a": 3.234, "c": 12.83}, "sites": [["W", "2d", "1/3", "2/3", 0.2402], ["Se", "2d", "1/3", "2/3", 0.6274], ["S", "2d", "1/3", "2/3", 0.879]], "relaxed_in": "r²SCAN+rVV10", "starting_structure": "a calculated one from the Materials Project"}, "values": {"host_band_gap_eV": 1.39, "stable_charges": [0, -1], "transition_levels": [{"charges": "0/-1", "above_valence_band_eV": 0.32, "below_conduction_band_eV": 1.07}]}, "ground_state": {"method": "r²SCAN+rVV10", "program": "our DFT code", "energy_above_hull_meV_per_atom": 11, "magnetic_order": "none"}, "notes_on_the_results": {"notes": ["VASP then ran HSE06 on three of the defect's structures and on the perfect cell, with the atoms held. Those are the states that were stable in r²SCAN or might become so, and the hybrid hasn't tested any other charge. The valence-band top is the perfect cell's highest level, moved by r²SCAN's step from its k-point to the true top, and the gap of 1.4 eV is HSE06's by our DFT code. These values leave out spin–orbit coupling, which narrows the ground state's gap by 0.05 eV.", "As the Fermi level rises through the gap, the defect's charge goes from 0 to −1. (0/−1) lies 0.32 eV above the valence-band top and 1.07 eV below the conduction-band bottom. No positive state was found to be stable in the gap (though the crossing (+1/0) lies only 0.08 eV inside the valence band).", "Counting from the valence-band top, the study from r²SCAN+rVV10's energies, in the same gap, has (0/−1) shallow, about 0.097 eV from the valence-band top by a hydrogen-like model.", "At a charge of 0, with one unpaired electron and 52% of the atoms' spin on one V, it has 3 S at 2.36 Å and 3 Se at 2.47 Å, where W had 3 S at 2.41 Å and 3 Se at 2.52 Å. At a charge of −1, it has 3 S at 2.36 Å and 3 Se at 2.47 Å, where W had 3 S at 2.41 Å and 3 Se at 2.52 Å.", "The remaining notes are on the crystal's structure and ground state.", "Only estimates put some other structures of this formula higher, so one may still be lower. They rest on stored DFT results in VASP's r²SCAN+rVV10, shifted by a fit to the scale of our DFT code's r²SCAN+rVV10. Only the shift depends on structures that a learned potential relaxed.", "At its size, the gap in r²SCAN+rVV10 is typically 20 to 40% too narrow, by our tests, and can be under half the real one."]}, "run_times": {"this_property": ["Our DFT code, r²SCAN single point, 2 runs (6 atoms): 6 s (98 k-points) and 8 s (432 k-points) on 4 vCPUs (AMD EPYC).", "Our DFT code, r²SCAN single point with band energies, 4 runs (6 atoms): from 5 s (225 k-points, bands at 4 k-points) to 11 s (98 k-points, bands at 96 k-points) on 4 vCPUs (AMD EPYC), summing to 30 s.", "Our DFT code, HSE06 single point with band energies (6 atoms, 225 k-points, bands at 4 k-points): 71 s on 16 vCPUs (Intel Xeon).", "Our DFT code, r²SCAN DFPT Γ-point phonons, permittivity and Born charges with their ground state (6 atoms, 225 k-points, further k-points of its own for the field's response): 32 s on 4 vCPUs (AMD EPYC 9R45).", "pydefect, finite-size charge corrections, 14 runs: 2 to 4 s each on 4 vCPUs, summing to 37 s.", "Its runs, timed or not, include those on the perfect crystal, and the semilocal search for the defect's structures."]}}